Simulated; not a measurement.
{"formula": "YbNi2", "space_group": "Fd-3m", "property": "phonon-limited electrical resistivity", "method": {"name": "An attempt at harmonic phonons and their coupling to each spin's electrons by linear response in PBEsol, without spin–orbit coupling", "program": "dft", "known_error": "It leaves out magnons and disorder of the spins, and in our tests it gave 0.24 to 0.79 times the measured resistivities of seven magnets that are ordered at 300 K, and Fe's current a polarisation of 21%, against 77% measured in a film (arXiv:2412.20531), but no crystal in those tests has f electrons among its bands."}, "notes": ["It's in PBEsol since we don't run r²SCAN's linear response on magnets.", "The remaining notes are on the crystal's structure and ground state.", "r²SCAN binds trivalent Yb too weakly, by about 0.6 eV for each Yb atom beyond its usual error, and divalent YbCl₂ by 0.4, in our tests against measurement. It also puts Yb's filled 4f levels too high, which narrows the gap of a compound of divalent Yb or closes it."], "caution": "The crystal's structure or ground state is in some doubt; see the notes after the results.", "values": {"resistivity_300K_microohm_cm": null}, "structure": {"origin_choice": 2, "cell": {"a": 7.051}, "sites": [["Yb", "8a", 0.125, 0.125, 0.125], ["Ni", "16d", 0.5, 0.5, 0.5]], "relaxed_in": "r²SCAN", "starting_structure": "a measured one from the Crystallography Open Database"}, "measured": ["The measured Curie temperature of its Yb atoms is 9 K, by SQUID magnetometry, on a polycrystal (Olicón et al., arXiv:1806.08881, 2018)."], "ground_state": {"method": "r²SCAN", "program": "dft", "energy_above_hull_meV_per_atom": 0, "magnetic_order": "ferromagnetic"}, "notes_on_the_results": {"notes": ["No value is given. PBEsol loses its moments, so the response would be of another state than the ground state's. Either state may be the real one. PBEsol treats the f electrons of Yb as ordinary band electrons, which is wrong where they are nearly localised.", "The remaining notes are on the crystal's structure and ground state.", "Learned potentials relaxed some other structures of this formula and put them higher, and DFT didn't calculate them, so one may still be lower.", "DFT often gives a metal weak moments that the real one lacks, so this one's may not be real.", "Spin–orbit coupling takes the ground state's density of states at the Fermi level from 1.66 to 2.73 per eV per atom. So large a change may come from a sharp peak, and is then unreliable."]}, "run_times": {"this_property": ["PBEsol single point, 3 runs (6 atoms): from 6 s (5×5×5 k-mesh, spin-polarised) to 11 s (1,024 k-points, spin-polarised) on 4 vCPUs (AMD EPYC), summing to 23 s.", "PBEsol relaxation (6 atoms, 432 k-points, 5 steps): 7 s on 4 vCPUs (AMD EPYC).", "Together these used 2.0 vCPU-minutes."]}}